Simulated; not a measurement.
{"formula": "Cd3(TeO3)2Br2", "space_group": "C2/m", "property": "relaxed structure and formation energy", "method": {"name": "r²SCAN+rVV10", "program": "our DFT code", "known_error": "On layered crystals in our tests, it missed measured formation enthalpies by 0.08 eV per atom and volumes by 1.9% on average. Its competing phases and elements may have used any of our builds. Put on one zero, their energies agreed within 0.13 meV per atom in nine of ten, but about one magnetic run in fifty ended in another state."}, "notes": ["A learned potential took the relaxation's first steps, and DFT finished it. No distortion of lower symmetry was looked for, except any that an order of spins or orbitals brings, so the crystal may be unstable against one.", "The values with spin–orbit coupling rest on a further run, with no atom moved. All the others leave it out. In our tests on six compounds, our DFT code and VASP differed by 0.01 eV per atom on average in the coupling's effect on the formation energy.", "The hull is built from a list of measured and predicted phases of these elements, in the same method. Most of those were relaxed by a learned potential and then loosely by DFT, which in a few left the potential's cell as it was.", "A label such as Cd1 counts that element's sites, in the structure's order.", "Our list of phases has no other structure of this formula, so none was compared.", "The gap in r²SCAN+rVV10 is typically 20 to 30% too narrow, by our tests."], "values": {"formation_energy_eV_per_atom": -1.19, "energy_above_hull_meV_per_atom": 44, "cohesive_energy_eV_per_atom": 3.43, "band_gap_eV": 2.94, "gap_is_direct": false, "least_direct_gap_eV": 3.09, "density_g_per_cm3": 5.65, "volume_Å3_per_atom": 19.16, "magnetic_order": "none", "formation_energy_with_spin_orbit_eV_per_atom": -1.18, "band_gap_with_spin_orbit_eV": 2.92, "least_direct_gap_with_spin_orbit_eV": 3.08, "dimensions_of_bonding": 3, "is_polar": false, "nearest_neighbours_Å": {"Te–O": 1.85, "Cd–O": 2.22, "Cd–Br": 2.77}, "neighbours": {"Cd1": "4 O at 2.24 Å and 2 Br at 3.16 Å [CdO₄Br₂ octahedron, angles 71 to 109°]", "Cd2": "4 O (2 at 2.22, 1 at 2.26 and 1 at 2.31 Å) and 2 Br at 2.77 and 3.02 Å", "Te": "3 O (1 at 1.85 and 2 at 1.88 Å) [TeO₃ trigonal pyramid]", "Br": "3 Cd (1 at 2.77, 1 at 3.02 and 1 at 3.16 Å)", "O1": "1 Te at 1.85 Å and 2 Cd at 2.26 and 2.31 Å", "O2": "1 Te at 1.88 Å and 2 Cd at 2.22 and 2.24 Å"}, "shortest_distances_of_other_pairs_Å": {"Cd–Te": 3.2, "Cd–Cd": 3.65}, "lowest_mixture_of_other_formulas": [{"formula": "CdTeO3", "space_group": "P2_1/c", "share_of_atoms": 0.769, "formation_energy_eV_per_atom": -1.29, "structure_is_from": "the Materials Project"}, {"formula": "CdBr2", "space_group": "P6_3mc", "share_of_atoms": 0.231, "formation_energy_eV_per_atom": -1.048, "structure_is_from": "the Materials Project"}], "energy_above_that_mixture_meV_per_atom": 44}, "structure": {"cell": {"a": 10.221, "b": 6.911, "c": 7.934, "beta": 117.24}, "sites": [["Cd", "2a", 0, 0, 0], ["Cd", "4i", 0.4659, 0, 0.2067], ["Te", "4i", 0.1499, 0, 0.7241], ["Br", "4i", 0.2909, 0, 0.3897], ["O", "4i", 0.3515, 0, 0.8793], ["O", "8j", 0.085, 0.1871, 0.8412]], "relaxed_in": "r²SCAN+rVV10", "before_relaxation": {"source": "a calculated one from the Open Quantum Materials Database", "space_group": "C2/m", "cell": {"a": 10.078, "b": 6.97, "c": 8.017, "beta": 115.57}, "sites": [["Cd", "2a", 0, 0, 0], ["Cd", "4i", 0.446, 0, 0.1921], ["Te", "4i", 0.1527, 0, 0.7182], ["Br", "4i", 0.2818, 0, 0.3851], ["O", "4i", 0.3552, 0, 0.87], ["O", "8j", 0.0889, 0.186, 0.8411]]}}, "notes_on_the_results": {"notes": ["Through its 2 Br and 4 O, Cd1 shares edges with 2 Te, and corners with 8 Cd (Cd–O/Br–Cd 92 to 170°). Through its 2 Br and 4 O, Cd2 shares edges with 2 Cd, and corners with 4 Cd (Cd–O/Br–Cd 92 to 170°) and 4 Te. Through its 3 O, Te shares an edge with 1 Cd, and corners with 4 Cd.", "The crystal's strongest bonds, judged by their lengths, formed layers before its relaxation, and now form a three-dimensional network. A bond that joins them, Cd–Br, has shortened from 3.31 to 3.02 Å.", "The formation energy is relative to hcp Cd, trigonal Te, solid Br₂ and O₂ molecules.", "No moments survive from a start with parallel spins.", "The band gap is indirect, from a point near k = (0, 0.41, 0) to a point near k = (0.17, 0, −0.17). The least direct gap lies at a point near k = (0, 0.33, 0). Here k is in the reciprocal axes of the conventional cell."]}, "run_times": {"relaxation_and_ground_state": ["The learned potential PET-MAD, first guess at the structure, which DFT may not use (13 atoms): 16 s on 4 vCPUs (AMD EPYC).", "Our DFT code, r²SCAN+rVV10 single point, 2 runs (13 atoms): 9 s (30 k-points) and 23 s (45 k-points, spin-polarised) on 4 vCPUs (Intel Xeon).", "Our DFT code, r²SCAN+rVV10 single point (13 atoms, 160 k-points): 13 s on 16 vCPUs (Intel Xeon).", "Our DFT code, r²SCAN+rVV10 relaxation (13 atoms, 45 k-points, 8 steps): 20 s on 16 vCPUs (Intel Xeon).", "Our DFT code, r²SCAN+rVV10 single point with band energies (13 atoms, 45 k-points, bands at 79 k-points): 15 s on 16 vCPUs (Intel Xeon).", "Our DFT code, r²SCAN+rVV10 single point with band energies, 2 runs (13 atoms, 45 k-points): 16 s (bands at 18 k-points) and 18 s (bands at 29 k-points) on 4 vCPUs (Intel Xeon).", "Our DFT code, r²SCAN+rVV10+SOC single point with band energies (13 atoms, 30 k-points, bands at 13 k-points): 14 s on 16 vCPUs (Intel Xeon).", "Together these used 22 vCPU-minutes."]}}